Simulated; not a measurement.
{"formula": "Ge", "space_group": "P6_3/mmc", "property": "point defect", "of": {"defect": "Ge vacancy", "site": ["Ge", "4e", 0, 0, 0.0932]}, "method": {"name": "HSE06 supercell at one k-point, with the atoms held where r²SCAN left them after a search in PBEsol, and corrected for its size", "program": "VASP 6.6.1, with our DFT code for the band gap and the permittivities, and pydefect 0.10.1 for the correction", "known_error": "This sort of defect wasn't checked systematically, but donors' levels deeper than 0.1 eV were 0.3 eV from measured ones on average, and anion vacancies' 0.5 eV."}, "notes": ["In silicon so small a cell misses the pairing of the vacancy's bonds, so +1 comes out stable, which it isn't, and in r²SCAN the levels were 0.4 eV off."], "caution": "Some of these results are doubtful; see the notes after them.", "structure": {"cell": {"a": 4.004, "c": 13.144}, "sites": [["Ge", "4e", 0, 0, 0.0932], ["Ge", "4f", "1/3", "2/3", 0.1559]], "relaxed_in": "r²SCAN", "starting_structure": "a calculated one from the Materials Project"}, "values": {"host_band_gap_eV": 0.57}, "ground_state": {"method": "r²SCAN", "program": "our DFT code", "energy_above_hull_meV_per_atom": 8, "magnetic_order": "none"}, "notes_on_the_results": {"notes": ["Charges from +2 to −4 were calculated, in a supercell of 56 atoms whose images lie 10.6 Å apart. There, at one mean-value k-point, away from Γ, VASP relaxed 21 defect structures with PBEsol, and then, with r²SCAN, the best at each charge that the defect held. A relaxation stops, often at its first step in the second functional, once it is predicted to gain under 4 meV more in the first or 8 meV in the second, and that gain is counted. One that runs out of steps may have up to 50 meV left. The size correction (after Kumagai and Oba) uses a static permittivity of 14.6 to 15.7 by axis, from our DFT code's perturbation theory with r²SCAN. That functional gives this crystal a direct gap of only 0.27 eV, so the permittivity is a rough one, from a coarse k-mesh that avoids the points of high symmetry. Of two sites it is on the one that is lowest at a charge of 0, by 0.04 eV in PBEsol. Its other charges were started only there, and on another site its levels may differ.", "VASP then ran HSE06 on four of the defect's structures and on the perfect cell, with the atoms held. Those are the states that were stable in r²SCAN or might become so, and the hybrid hasn't tested any other charge. The valence-band top is the perfect cell's highest level, moved by r²SCAN's step from its k-point to the true top, and the gap of 0.6 eV is HSE06's by our DFT code.", "A carrier is widely spread in the hybrid. In so small a cell its exchange with itself and the size correction then make its level too deep, so that isn't settled. In our tests such acceptors came out 0.15 to 0.35 eV deeper than measured.", "As the Fermi level rises through the gap, the defect's charge seems to go from 0 to −2. (0/−2) isn't settled, and came out 0.19 eV above the valence-band top and 0.38 eV below the conduction-band bottom. It takes more than one electron at once, but there the charge −1 lies 0.01 eV higher, so near that a negative U isn't shown. No positive state was found to be stable in the gap.", "Counting from the valence-band top, the study from r²SCAN's energies, in the same gap, has (0/−1) shallow, about 0.022 eV from the valence-band top by a hydrogen-like model; (−1/−2) shallow, about 0.087 eV from the valence-band top by a hydrogen-like model.", "At a charge of 0, its 4 nearest Ge (at first 2.45 Å away) move about 0.4 Å inwards. At a charge of −2, its 4 nearest Ge (at first 2.45 Å away) move about 0.45 Å inwards.", "At a charge of 0 a carrier has a wide orbital, which in so small a cell gains up to 0.10 eV too much by exchange with itself, so it may be bound that much less.", "The remaining notes are on the crystal's structure and ground state.", "Another structure of this formula, a measured one (COD 9011999) in space group Fd-3m, lies 7 meV per atom below the crystal.", "In r²SCAN, a gap as narrow as this crystal's is often half the real one, or less."]}, "run_times": {"this_property": ["Our DFT code, r²SCAN single point (8 atoms, 72 k-points): 5 s on 4 vCPUs (AMD EPYC).", "Our DFT code, HSE06 single point with band energies, 2 runs (8 atoms, 98 k-points): 35 s (bands at 1 k-point) and 49 s (bands at 3 k-points) on 16 vCPUs (AMD EPYC).", "Our DFT code, r²SCAN single point with band energies (8 atoms, 147 k-points, bands at 4 k-points): 6 s on 4 vCPUs (AMD EPYC).", "Our DFT code, r²SCAN DFPT permittivity and Born charges with their ground state (8 atoms, 72 k-points): 4.7 min on 4 vCPUs (AMD EPYC).", "Our DFT code, r²SCAN DFPT Γ-point phonons with their ground state (8 atoms, 72 k-points): 3.4 min on 16 vCPUs (AMD EPYC).", "pydefect, finite-size charge corrections, 24 runs: 2 to 4 s each on 4 vCPUs, summing to 70 s.", "Its runs, timed or not, include those on the perfect crystal, and the semilocal search for the defect's structures."]}}